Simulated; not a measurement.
{"property": "XPS core-level shifts at a defect", "host": "monoclinic HfO₂", "formula": "HfO2", "space_group": "P2_1/c", "defect": "an interstitial O next to an interstitial O", "symbol": "O_i–O_i(-2)", "charge": -2, "series": ["Core-level shifts of the host's atoms around native defects in monoclinic HfO₂"], "method": "Every value is calculated by DFT, and not measured, in the plane-wave PAW program VASP 6.6.1. The cell has 144 sites, on a lattice from r²SCAN in our DFT code, with one mean-value k-point, a cutoff of 410 eV and the PAW files Hf_sv_GW and O. The start is the lowest state of this charge in an earlier search of many sites, shapes and spins, in r²SCAN and HSE06. Its relaxation is in the meta-GGA r²SCAN, as a closed shell. That state's bonds, charges and core levels are used to choose at most three atoms, within 5.5 Å of the defect. On that structure, r²SCAN, the screened hybrid HSE06 and the GGA PBEsol give each one's binding energy as the difference of two total energies (ΔSCF), without and with a whole core hole. Its electron leaves the cell, the valence electrons relax, and the atoms and the other core electrons are held. The hole has no spin, and there is no spin–orbit coupling. Such an energy holds a constant of the PAW file, so only its shift is given, from a reference in the same supercell. Our own code aligns each cell with the perfect one by its far atoms' core levels, and takes out the potential of a charged defect's images, as Kumagai and Oba's point charges (Phys. Rev. B 89, 195205) in the crystal's calculated static permittivity. Bader charges are from critic2, with the smooth valence density summed in the whole density's basins, so they can differ from all-electron ones. The warm-ups start from neutral atoms' density, which in a charged cell draws a harmless warning from VASP's mixer (BRMIX).", "definitions": "A positive shift is to a higher binding energy. It's that between two peaks of one sample, with one Fermi level, in the limit of few defects. A defect that moves the Fermi level also moves all the peaks together, which isn't counted. A charged defect's own potential is counted, with no screening by free carriers or by a nearby defect of the other sign. The initial-state part is from the Kohn–Sham core level in the ground state, and the screening part is the rest, which is negative where the electrons screen the hole better than at the reference. The final state is the one that an SCF with a closed shell reached, and there are no satellites, widths or intensities. Few atoms lie beside a dilute defect, so a shift doesn't show that its peak could be seen. A small v is a vacancy.", "lab_check": "This method missed its lab check, whose mark was a mean miss of 25%. On 36 shifts of a host's atom with one or two known bonds changed, r²SCAN's mean miss was 0.63 eV, or 56% of the measured shifts' mean size (59% in HSE06 and 52% in PBEsol). Of the 34 that were measured at 0.3 eV or more, it gave 33 the right sign and 1 almost no shift, but it gave the smaller shift of Si–H in silicon the wrong sign. All are lines of O, C, Si, Ge or As, so no metal's line was checked, and none was measured at a lone defect in a bulk crystal. They are of the same bond at a surface, at an interface or in a film, where its strain, screening and charge differ. Our shift was too large in 13 of the 14 where our defect was charged (mostly O–H), and too small in 15 of the 22 where it was neutral. On 6 shifts between two forms of a guest, mostly in heavily doped or implanted samples, r²SCAN's mean miss was 2.55 eV (89%), with every sign right. Most of that miss is from two shifts in SiO₂ between forms of opposite charge, which it made about 2.5 times too large.", "known_error": "In our tests in r²SCAN, a cell about twice as large moved 35 shifts at 16 charged defects by a mean 0.02 eV (1.5% of their mean size) and at most 0.08, and 12 shifts at 6 neutral ones by a mean 0.04 eV (6%) and at most 0.15, at a deep defect in silicon. A cutoff of 600 eV with harder PAW files for the light elements moved 20 shifts by a mean 0.01 eV (0.7%). Like atoms' core levels in the perfect cells differ by up to 0.04 eV, and mostly by under 0.01, so a shift of under 0.1 eV means little. Searching 61 defects again, with three times the random moves, found a lower state at 7 of their 183 stable charges (4%).", "notes": ["In our tests on a few gas molecules, this PAW file for Hf, with its frozen core, made Hf 4f shifts from the HfO₂ molecule's line about 0.3 eV (19%) larger than all-electron ΔSCF's in PySCF."], "lines": [{"line": "O 1s", "atom": "O2", "which": "part of the defect itself, on no site of O's own or sharing one", "neighbours_in_r²SCAN": "1 O at 1.45 Å and 4 Hf at 2.08 to 2.74 Å", "Bader_charge_in_r²SCAN_e": -0.68, "against": "the mean line of O's sites in the perfect crystal", "shift_eV": {"r²SCAN": 1.03, "HSE06": 1.09, "PBEsol": 1.04}, "agreement_between_methods": "The three methods agree on the sign. They span 0.06 eV, or 6% of their mean size.", "parts_in_r²SCAN_eV": {"initial_state": 1.03, "screening": 0.0}, "alignment_and_images_included_in_r²SCAN_eV": -0.26, "reference_sites_in_r²SCAN": [{"share": 0.5, "neighbours": "4 Hf at 2.14 to 2.25 Å", "Bader_charge_e": -1.35, "shift_from_the_mean_eV": 0.24}, {"share": 0.5, "neighbours": "3 Hf at 2.04 to 2.14 Å", "Bader_charge_e": -1.29, "shift_from_the_mean_eV": -0.24}]}, {"line": "Hf 4f", "atom": "Hf3", "which": "the Hf whose bonds the defect changes most, or one of several such, which is on or near a site of its own, 2.1 Å from the nearest part of the defect", "neighbours_in_r²SCAN": "9 O at 2.06 to 2.74 Å", "Bader_charge_in_r²SCAN_e": 2.63, "against": "the line of Hf in the perfect crystal", "shift_eV": {"r²SCAN": -0.65, "HSE06": -0.67, "PBEsol": -0.64}, "agreement_between_methods": "The three methods agree on the sign. They span 0.03 eV, or 5% of their mean size.", "parts_in_r²SCAN_eV": {"initial_state": -0.58, "screening": -0.07}, "alignment_and_images_included_in_r²SCAN_eV": -0.25, "reference_sites_in_r²SCAN": [{"neighbours": "7 O at 2.04 to 2.25 Å", "Bader_charge_e": 2.65}]}, {"line": "O 1s", "atom": "O10", "which": "of the O at and around the defect, the one with the largest negative initial-state shift, which is on or near a site of its own, 2.4 Å from the nearest part of the defect", "neighbours_in_r²SCAN": "3 Hf at 2.06 to 2.28 Å and 4 O at 2.39 to 2.61 Å", "Bader_charge_in_r²SCAN_e": -1.29, "against": "the line of O on the same kind of site in the perfect crystal", "shift_eV": {"r²SCAN": -1.06, "HSE06": -1.06, "PBEsol": -0.99}, "shift_from_the_mean_line_of_all_its_sites_eV": {"r²SCAN": -1.3, "HSE06": -1.32, "PBEsol": -1.22}, "agreement_between_methods": "The three methods agree on the sign. They span 0.07 eV, or 7% of their mean size.", "parts_in_r²SCAN_eV": {"initial_state": -0.9, "screening": -0.16}, "alignment_and_images_included_in_r²SCAN_eV": -0.24, "reference_sites_in_r²SCAN": [{"share": 0.5, "neighbours": "4 Hf at 2.14 to 2.25 Å", "Bader_charge_e": -1.35, "shift_from_the_mean_eV": 0.24}, {"is_this_atom's": true, "share": 0.5, "neighbours": "3 Hf at 2.04 to 2.14 Å", "Bader_charge_e": -1.29, "shift_from_the_mean_eV": -0.24}]}], "structure_in_r²SCAN": {"shape": "One O lies between the sites, with 1 O at 1.45 Å and 3 Hf at 2.06 to 2.72 Å. One O lies between the sites, with 1 O at 1.45 Å and 4 Hf at 2.08 to 2.74 Å. Those two atoms are 1.45 Å apart.", "largest_force_eV_per_Å": 0.02, "triplet_above_the_closed_shell_at_this_structure_and_k_point_eV": 4.45, "nearest_and_most_shifted_atoms": {"columns": "atom, x, y and z (Å from the defect's middle), Bader charge (e), and initial-state shift (eV; Hf 4f and O 1s) from its own site in the perfect crystal, or for one of the defect's own atoms from its reference", "rows": ["O1 -0.674 -0.185 -0.182 -0.70 +0.89", "O2 0.675 0.186 0.182 -0.68 +1.03", "Hf3 -1.584 -0.266 1.666 +2.63 -0.58", "Hf4 1.700 -0.576 -1.454 +2.65 -0.40", "O5 2.687 0.810 -0.049 -1.29 -0.70", "Hf6 -1.130 1.810 -0.913 +2.64 -0.22", "O7 -2.335 -1.798 0.240 -1.33 -0.58", "Hf8 1.190 2.244 1.203 +2.63 -0.16", "O9 0.249 0.792 -2.130 -1.27 -0.89", "O10 -0.789 1.682 1.336 -1.29 -0.90", "O11 -2.878 0.801 -0.005 -1.34 -0.64", "O12 0.052 -1.500 2.030 -1.28 -0.50", "O13 0.677 -2.310 -0.786 -1.29 -0.57", "O14 1.962 0.810 2.584 -1.36 -0.31", "O15 0.542 2.964 -0.642 -1.28 -0.27", "O16 -1.773 -1.790 -2.395 -1.36 -0.36"]}, "primitive_cell_Å": ["5.1136 0.0000 -0.0068", "0.0000 5.1816 0.0000", "-0.8647 0.0000 5.2237"], "supercell_matrix": [[-1, 2, -1], [1, 2, 1], [2, -1, -1]], "nearest_image_Å": 12.4}, "run_times": ["r²SCAN relaxation in VASP, with core levels and a triplet's single point (146 atoms): 847 s on 16 vCPUs (Intel Xeon).", "r²SCAN relaxation of the perfect cell in VASP, with core levels and Bader charges (144 atoms): 341 s on 16 vCPUs (AMD EPYC).", "r²SCAN single point in VASP, and its Bader charges in critic2, 2 runs (144 to 146 atoms): 274 to 325 s each on 16 vCPUs (AMD EPYC).", "r²SCAN single points without a core hole and with each, in VASP, from a semilocal warm-up, 3 runs (144 to 146 atoms): 580 to 1,259 s each on 16 vCPUs (AMD EPYC).", "HSE06 single point without a core hole, in VASP, from a semilocal warm-up, 2 runs (144 to 146 atoms): 1,096 to 1,713 s each on 16 vCPUs (AMD EPYC, Intel Xeon).", "HSE06 single point with a core hole, in VASP, from a semilocal warm-up, 6 runs (144 to 146 atoms): 1,090 to 2,053 s each on 16 vCPUs (AMD EPYC, Intel Xeon).", "PBEsol single points without a core hole and with each, in VASP, from a semilocal warm-up, 3 runs (144 to 146 atoms): 370 to 780 s each on 16 vCPUs (AMD EPYC).", "PBEsol single point without a core hole, in VASP, from a semilocal warm-up (144 atoms): 222 s on 16 vCPUs (AMD EPYC)."]}